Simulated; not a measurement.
{"formula": "RbBiBeS3", "space_group": "P2_1/m", "property": "orbital make-up of the electronic states", "method": {"name": "r²SCAN+rVV10, with Löwdin's projections of the states", "program": "our DFT code", "known_error": "In our tests on 61 crystals, our DFT code and VASP agreed within 0.05 eV on a centre and 1 point on a share nine times in ten, but another choice of orbitals often changes a share by 10 to 60% of itself, and typically moves a centre by 0.1 eV, or by 0.3 for an early metal's d and 0.7 for a metal's p."}, "notes": ["Our DFT code projects the states on free atoms' orbitals, made orthogonal by Löwdin's method, and our own script averages over energy, so counts and shares are approximate.", "A shell's centre is the mean energy of the middle 80% of its filled states, over all its element's atoms, and its marks are the means around their 10% and 90% points. Its count includes its share of the bonds, so a formally empty shell has one too.", "Energies are from the valence-band top, and states are counted down to −17 eV. A shell may have gaps between its marks, so its centre is a mean and needn't be a level. Weight in a distant band can pull a mark far out, and the centre too.", "The shares of the highest filled and the lowest empty state are means over any states that are degenerate with them. Those within 0.3 eV can differ, since a flatter band nearby can outweigh that state.", "The rest of the states lies in shells that aren't named, such as most elements' outer s, or in no orbital, as between the atoms. Most metals' empty p shells aren't projected on, so their neighbours' counts and shares take in part of that weight.", "These states are calculated without spin–orbit coupling, which would split Bi 6p and Rb 4p.", "The remaining notes are on the crystal's structure and ground state.", "Without spin–orbit coupling, the gap in r²SCAN+rVV10 of a compound of Pb, Bi or Po can be far wider than the real one, as it is in PbTe and Bi₂Te₃.", "With spin–orbit coupling a gap in r²SCAN+rVV10 is usually too narrow, so it needn't be nearer the real one than the gap without."], "structure": {"cell": {"a": 9.059, "b": 3.876, "c": 9.442, "beta": 106.13}, "sites": [["Rb", "2e", 0.2214, 0.25, 0.1766], ["Bi", "2e", 0.1491, 0.25, 0.6564], ["Be", "2e", 0.5981, 0.25, 0.0755], ["S", "2e", 0.4847, 0.25, 0.849], ["S", "2e", 0.839, 0.25, 0.1313], ["S", "2e", 0.8488, 0.25, 0.5656]], "relaxed_in": "r²SCAN+rVV10", "starting_structure": "a calculated one from the Alexandria database"}, "values": {"filled_shells": {"Rb 4p": {"electrons_per_atom": 6.0, "centre_eV": -10.32, "lower_mark_eV": -10.6, "upper_mark_eV": -10.1}, "Bi 6s": {"electrons_per_atom": 1.9, "centre_eV": -9.47, "lower_mark_eV": -13.4, "upper_mark_eV": -1.9}, "Bi 6p": {"electrons_per_atom": 2.1, "centre_eV": null, "lower_mark_eV": null, "upper_mark_eV": -1.8}, "S 3p": {"electrons_per_atom": 4.8, "centre_eV": -2.06, "lower_mark_eV": -4.3, "upper_mark_eV": -0.6}}, "shares_within_0.3_eV_of_the_valence_band_top_percent": {"S 3p": 82, "Bi 6s": 12, "Bi 6p": 2, "the rest": 4}, "shares_within_0.3_eV_of_the_conduction_band_bottom_percent": {"Bi 6p": 56, "S 3p": 15, "Bi 6s": 1, "the rest": 28}, "shares_of_the_highest_filled_state_percent": {"S 3p": 83, "Bi 6s": 12, "Bi 6p": 1, "the rest": 4}, "shares_of_the_lowest_empty_state_percent": {"Bi 6p": 55, "S 3p": 14, "Bi 6s": 2, "the rest": 29}}, "ground_state": {"method": "r²SCAN+rVV10", "program": "our DFT code", "energy_above_hull_meV_per_atom": 70, "magnetic_order": "none"}, "notes_on_the_results": {"notes": ["Part of Bi 6p lies far down, among the s bands, which pull its lower mark down to −11.9 eV, and can pull its centre too, which comes out at −4.09 eV, so neither is given as a value.", "The highest energy at which Rb 4p holds most of the states is −10.12 eV, and the next band begins 0.15 eV above that."]}, "run_times": {"this_property": ["Our DFT code, r²SCAN+rVV10 single point with density of states (12 atoms, 63 k-points, 588-point k-mesh for the density of states): 32 s on 16 vCPUs (Intel Xeon)."]}}